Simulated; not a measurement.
{"formula": "Eu5Ru2O12", "space_group": "C2/m", "property": "electronic permittivity and Born charges", "method": {"name": "HSE06 perturbation theory, with the ions held, on the structure from r²SCAN, in its magnetic order and averaged over that order's domains", "program": "dft", "known_error": "In our tests of HSE06 on 15 magnetic insulators, beside four in which it gave no value or didn't finish, the electronic permittivity was typically 6% from the measured one, and no crystal's mean error was much over 10%, except in two compounds of Eu, whose values were 20 and 51% too high, but no tested crystal had a moment on a 4d or 5d metal."}, "notes": ["The indices and the reflectance, at normal incidence, hold well below the gap and above the vibrations, and the polarisability is by Clausius and Mossotti's relation. A single permittivity is a mean over directions, and the single index and the reflectance follow from the mean electronic permittivity. The principal indices are listed lowest first, and the birefringence is their spread.", "Tensors have x along a and y in the plane of a and b, and a Born tensor is that of the atom at its site's listed position, with a row for each direction of the field. An element's sites are numbered in the structure's order.", "The structure's stability wasn't tested in HSE06.", "The remaining notes are on the crystal's structure and ground state.", "r²SCAN puts Eu's filled 4f levels too high, which narrows the gap of a compound of divalent Eu or closes it, and its volume can be 5% too small. It also binds trivalent Eu too weakly, by about 0.6 eV for each Eu atom beyond its usual error, in our test against measurement.", "Beside the open 4f shell of trivalent Ce, Eu or Yb, the gap in r²SCAN usually opens at the 4f levels, and was 4 to 8 times too narrow in our tests on five oxides.", "r²SCAN can choose the wrong magnetic order, or give one to a crystal that really has none."], "caution": "Some of these results are doubtful; see the notes after them.", "values": {"electronic_permittivity": 5.66, "refractive_index": 2.38, "principal_refractive_indices": [2.041, 2.248, 2.784], "birefringence": 0.743, "reflectance_below_the_gap": 0.166, "electronic_polarisability_Å3_per_formula_unit": 38.1, "electronic_permittivity_tensor": [[4.98, 0, 0.25], [0, 7.75, 0], [0.25, 0, 4.24]], "born_charges_e": [{"site": "Eu1", "mean": 4.42, "tensor": [[4.94, 0, 0.05], [0, 3.55, 0], [0.08, 0, 4.77]]}, {"site": "Eu2", "mean": 3.87, "tensor": [[3.25, 0, 0.72], [0, 4.16, 0], [0.21, 0, 4.2]]}, {"site": "Eu3", "mean": 4.14, "tensor": [[4.87, 0, -0.61], [0, 3.8, 0], [-0.23, 0, 3.74]]}, {"site": "Ru", "mean": 3.9, "tensor": [[5.35, 0, 0.88], [0, 3.76, 0], [0.97, 0, 2.59]]}, {"site": "O1", "mean": -0.81, "tensor": [[-1.06, 0, 0.57], [0, 1.29, 0], [0.56, 0, -2.65]]}, {"site": "O2", "mean": -3.09, "tensor": [[-2.09, 0, -0.02], [0, -5.51, 0], [-0.07, 0, -1.67]]}, {"site": "O3", "mean": -2.6, "tensor": [[-2.52, -0.16, -0.16], [-0.29, -2.78, -0.19], [0.02, -0.1, -2.5]]}, {"site": "O4", "mean": -2.51, "tensor": [[-3.87, 0.12, -0.63], [-0.61, -1.86, -0.14], [-0.75, 0.05, -1.8]]}]}, "structure": {"cell": {"a": 12.561, "b": 5.849, "c": 7.495, "beta": 107.53}, "sites": [["Eu", "2a", 0, 0, 0], ["Eu", "4i", 0.3061, 0, 0.1427], ["Eu", "4i", 0.3112, 0, 0.6693], ["Ru", "4h", 0, 0.2357, 0.5], ["O", "4i", 0.0006, 0, 0.6878], ["O", "4i", 0.4993, 0, 0.3248], ["O", "8j", 0.1542, 0.2503, 0.0761], ["O", "8j", 0.1605, 0.2573, 0.5797]], "relaxed_in": "r²SCAN", "starting_structure": "a calculated one from the Open Quantum Materials Database"}, "ground_state": {"method": "r²SCAN", "program": "dft", "energy_above_hull_meV_per_atom": 0, "magnetic_order": "antiferromagnetic"}, "notes_on_the_results": {"notes": ["For one entry of the Born tensor of the site O1, PBEsol+U, on its own structure, gives 3.72 e and HSE06 gives 1.29 e. So large a difference is rare in our runs, and either calculation's Born charges may be far off, as may any figure that rests on them.", "Where the gap without exact exchange is narrow or closed, as it is here, HSE06's electronic permittivity can be far off.", "The remaining notes are on the crystal's structure and ground state.", "Its Eu has a moment of about 6 μB, which marks it as trivalent, or nearly so. The real trivalent ion has no moment in its ground state, since its orbital moment, which is left out here, cancels its spin. r²SCAN also puts its one empty majority-spin 4f level at or just above the Fermi level, which closes any real gap or makes it far too narrow.", "In its magnetic order, a distortion strains the crystal by up to 0.7% and shifts atoms by up to 0.03 Å, which is averaged out in the structure that is given.", "The ground state leaves out spin–orbit coupling, which is strong on Ru, and can change or remove the moments, and with them the order and any gap."]}, "run_times": {"this_property": ["HSE06 single point (38 atoms, 18 k-points, spin-polarised): 3.6 min on 16 vCPUs (Intel Xeon).", "HSE06 DFPT permittivity and Born charges with their ground state (38 atoms, 18 k-points, further k-points of its own for the field's response, spin-polarised): 32 min on 32 vCPUs (Intel Xeon).", "Together these used 18 vCPU-hours."]}}